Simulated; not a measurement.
{"formula": "Cs3RbAu2As2", "space_group": "Pm", "property": "electric field gradients and quadrupole couplings", "method": {"name": "r²SCAN+rVV10", "program": "dft", "known_error": "These runs use's own PAW data, which differ from the ground state's."}, "notes": ["The gradients are for atoms at rest. Vzz is the tensor's principal value of largest size. A coupling is the size of eQVzz/h, for the isotope's tabulated quadrupole moment Q (Stone, IAEA, INDC(NDS)-0833, 2021). A site's number counts its element's sites in the structure's order.", "Spin–orbit coupling is left out, which can move the gradients at and beside Au. In our tests it moved some heavy elements' by next to nothing, and Bi's in Bi₂Se₃ by over half."], "caution": "The crystal's structure or ground state is in some doubt; see the notes after the results.", "structure": {"cell": {"a": 6.515, "b": 6.558, "c": 6.852, "beta": 108.87}, "sites": [["Cs", "1a", 0, 0, 0], ["Cs", "1a", 0.3526, 0, 0.666], ["Cs", "1b", 0.0662, 0.5, 0.3381], ["Rb", "1b", 0.7184, 0.5, 0.6663], ["Au", "2c", 0.5326, 0.2492, 0.1737], ["As", "1a", 0.7684, 0, 0.4221], ["As", "1b", 0.3105, 0.5, 0.9175]], "relaxed_in": "r²SCAN+rVV10", "starting_structure": "a calculated one from the Open Quantum Materials Database"}, "values": {"sites": {"Cs1": {"Vzz_1e21_V_per_m2": -8.31, "asymmetry": 0.52, "isotope": "133Cs", "quadrupole_coupling_size_MHz": 0.689, "highest_NQR_line_MHz": 0.144}, "Cs2": {"Vzz_1e21_V_per_m2": -5.43, "asymmetry": 0.31, "isotope": "133Cs", "quadrupole_coupling_size_MHz": 0.45, "highest_NQR_line_MHz": 0.096}, "Cs3": {"Vzz_1e21_V_per_m2": -7.19, "asymmetry": 0.52, "isotope": "133Cs", "quadrupole_coupling_size_MHz": 0.596, "highest_NQR_line_MHz": 0.124}, "Rb": {"Vzz_1e21_V_per_m2": -2.0, "asymmetry": 0.57, "isotope": "87Rb", "quadrupole_coupling_size_MHz": 6.46, "highest_NQR_line_MHz": 3.4}, "Au": {"Vzz_1e21_V_per_m2": -53.5, "asymmetry": 0.03, "Vzz_axis": "towards a neighbouring As", "isotope": "197Au", "quadrupole_coupling_size_MHz": 708, "highest_NQR_line_MHz": 354}, "As1": {"Vzz_1e21_V_per_m2": -11.8, "asymmetry": 0.16, "isotope": "75As", "quadrupole_coupling_size_MHz": 89.0, "highest_NQR_line_MHz": 44.7}, "As2": {"Vzz_1e21_V_per_m2": -8.82, "asymmetry": 0.01, "isotope": "75As", "quadrupole_coupling_size_MHz": 66.3, "highest_NQR_line_MHz": 33.2}}}, "ground_state": {"method": "r²SCAN+rVV10", "program": "dft", "energy_above_hull_meV_per_atom": 3, "magnetic_order": "none"}, "notes_on_the_results": {"notes": ["Among the atoms of Au, Vzz lies along 2 different directions.", "By Löwdin's projections in the DFT code, Au's d orbitals hold 9.68 electrons, and dxy + dx²−y² − (dxz + dyz)/2 − dz² is +0.17, with z along the axis of Vzz. These counts move charge from anions to cations, so they compare only between sites with like neighbours, and to about 0.03 electron. A positive imbalance makes Vzz more positive, but uneven p orbitals, which aren't counted, often outweigh it.", "The gradient at Au is less sure than the known error says. Those of linear gold(I) were 11 to 38% too small, and those of square-planar gold(III) up to 1.9 mm/s off, most of all where the measured one is near zero.", "The remaining notes are on the crystal's structure and ground state.", "At its size, the gap in r²SCAN+rVV10 is typically 20 to 40% too narrow, by our tests, and can be under half the real one."]}, "run_times": {"this_property": ["r²SCAN+rVV10 single point with electric field gradients (8 atoms, 150 k-points): 34 s on 4 vCPUs (Intel Xeon).", "r²SCAN+rVV10 single point (8 atoms, 150 k-points): 81 s on 4 vCPUs (Intel Xeon).", "Together these used 7.7 vCPU-minutes."]}}